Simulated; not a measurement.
{"formula": "Ta2MoPt", "space_group": "P4/mmm", "property": "optical response and colour of a metal", "method": {"name": "r²SCAN", "program": "dft", "known_error": "In our tests on 21 metals, its reflectance near 633 nm missed the measured one by 4 percentage points in the median, but by 19 to 28 in copper, TiN and AuAl₂, and in an earlier test by 38 in VN."}, "notes": ["The spectrum is that of independent particles, without local fields or spin–orbit coupling. The free electrons' damping isn't calculated, but taken as 0.1 eV. The transitions between bands are smeared by 0.1 eV, and their lifetimes, which would smooth peaks and dips, are left out.", "A reflectance is a flat surface's at normal incidence, and the colour is that of its mirror reflection in daylight. They and ε are means over polarisations. The film is free-standing and has that mean ε, and the sunlight is AM1.5G. The sphere is far smaller than the wavelength, and a value for a range is a mean over photon energy.", "The lowest plasmon is taken as the first energy at which ε₁ rises through zero with an ε₂ under 2, or under 5 if that zero is sharp. The strongest peak of energy loss can lie far higher. Over 8 eV ε₁ often grazes zero, so the plasmon can be many eV wide, and another zero could have counted. Its energy hasn't been tested against measurement."], "values": {"unscreened_plasma_energy_of_free_electrons_eV": 5.25, "polarisation_of_plasmon_and_onset": "none, as they are those of the mean ε", "lowest_plasmon_eV": 15.01, "interband_onset_eV": null, "reflectance_percent": {"450 nm": 59, "550 nm": 64, "633 nm": 64, "650 nm": 62}, "permittivity_at_633_nm": {"ε1": 12, "ε2": 48}, "interband_ε2": {"0.5 eV": 58, "0.75 eV": 28, "1 eV": 21, "1.25 eV": 17, "1.5 eV": 26, "2 eV": 48, "3 eV": 19, "5 eV": 12}, "colour_CIELAB": {"L*": 84, "a*": 0, "b*": 4, "C*": 4}, "sunlight_absorbed_by_an_opaque_piece_percent": 39, "daylight_through_a_10_nm_film_percent": 11, "width_of_hyperbolic_range_eV": 0.0, "absorption_of_a_small_sphere_in_water_um2_per_um3": {"400 to 700 nm": 9.8, "700 to 1350 nm": 4.3}, "mean_interband_ε2_from_800_to_2500_nm": 25}, "structure": {"cell": {"a": 4.404, "c": 3.42}, "sites": [["Ta", "2e", 0, 0.5, 0.5], ["Mo", "1a", 0, 0, 0], ["Pt", "1c", 0.5, 0.5, 0]], "relaxed_in": "r²SCAN", "starting_structure": "a calculated one from the Alexandria database"}, "ground_state": {"method": "r²SCAN", "program": "dft", "energy_above_hull_meV_per_atom": 82, "magnetic_order": "none"}, "notes_on_the_results": {"notes": ["The free electrons' plasma energy is 5.25 eV (5.2 across c and 5.3 along c). The mean ε₁ first rises through zero at 1.14 eV, but with an ε₂ of 19 that is too damped to count as a plasmon. The lowest zero that is sharp, or has little loss, is the plasmon at 15.01 eV.", "Up to 8 eV, the mean ε₂ of the transitions between bands has a local peak of 48 at 2.0 eV. It is already over 1 at 0.3 eV, the lowest energy that is looked at, so no onset is given. A clear window, in which it stays under 1 just above the plasmon, is looked for only where the plasmon lies under 5 eV.", "At 633 nm, depending on the polarisation, it reflects 65% across c and 63% along c, a contrast of 2 points.", "Between 0.5 and 5 eV, a small sphere of it in water absorbs with its most prominent peak at 1.15 eV, where its cross-section for each volume is 6.2 μm² per μm³ and ε is 0.70 + 19i for the polarisation that absorbs most. By 5 eV that cross-section has risen further, to 46. The sphere's plasmon needs ε₁ near −3.5 and a small ε₂.", "From 3.25 eV to 3.88 eV, ε₁ is negative for one polarisation and positive for another. But to count as hyperbolic it has to be larger in size than ε₂ in both, and no such range is 0.05 eV wide. Within that stretch it comes nearest at 3.44 eV, where ε is 1.3 + 17i across c and −5.9 + 19i along c."]}, "run_times": {"this_property": ["r²SCAN single point with independent-particle optics (4 atoms, 882 k-points, 441-point k-mesh for the optics, 73 bands, k·p interpolation between the k-points): 61 s on 4 vCPUs (Intel Xeon)."]}}